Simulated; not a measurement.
{"formula": "Hf4CO", "space_group": "P2_1/c", "property": "electric field gradients and quadrupole couplings", "method": {"name": "r²SCAN", "program": "dft", "known_error": "In our tests on 74 crystals, 83 quadrupole couplings of various elements lay typically 10% from the measured ones, and within 25% four times in five, though small ones can be far off."}, "notes": ["The gradients are for atoms at rest. Vzz is the tensor's principal value of largest size. A coupling is the size of eQVzz/h, for the isotope's tabulated quadrupole moment Q (Stone, IAEA, INDC(NDS)-0833, 2021). A site's number counts its element's sites in the structure's order.", "Spin–orbit coupling is left out, which can move the gradients at and beside Hf. In our tests it moved some heavy elements' by next to nothing, and Bi's in Bi₂Se₃ by over half."], "caution": "Some of these results are doubtful; see the notes after them.", "structure": {"cell": {"a": 6.439, "b": 5.23, "c": 6.412, "beta": 119.2}, "sites": [["Hf", "4e", 0.1645, 0.2395, 0.3381], ["Hf", "4e", 0.3346, 0.7325, 0.6608], ["C", "2a", 0, 0, 0], ["O", "2d", 0.5, 0, 0.5]], "relaxed_in": "r²SCAN", "starting_structure": "a calculated one from the Alexandria database"}, "values": {"sites": {"Hf1": {"Vzz_1e21_V_per_m2": -28.8, "asymmetry": 0.53, "isotope": "177Hf", "quadrupole_coupling_size_MHz": 2346, "highest_NQR_line_MHz": 488}, "Hf2": {"Vzz_1e21_V_per_m2": -20.7, "asymmetry": 0.2, "isotope": "177Hf", "quadrupole_coupling_size_MHz": 1688, "highest_NQR_line_MHz": 360}, "C": {"Vzz_1e21_V_per_m2": 0.67, "asymmetry": 0.49}, "O": {"Vzz_1e21_V_per_m2": 0.48, "asymmetry": 0.77, "Vzz_axis": "at 59° to its shortest bond (to Hf)", "isotope": "17O", "quadrupole_coupling_size_MHz": 0.296, "highest_NQR_line_MHz": 0.081}}}, "ground_state": {"method": "r²SCAN", "program": "dft", "energy_above_hull_meV_per_atom": 62, "magnetic_order": "none"}, "notes_on_the_results": {"notes": ["By Löwdin's projections, O's p orbital along the axis of Vzz holds 1.62 electrons, and the two across it 1.64 each on average. These counts move charge from anions to cations, so they compare only between sites with like neighbours, and to about 0.03 electron. In our tests an imbalance of under 0.2 electron followed the gradient poorly.", "At Hf1, Hf2 and C, a coarser mesh of k-points may change the gradient by up to a quarter, or by 0.04 × 10²¹ V/m² where it is small."]}, "run_times": {"this_property": ["r²SCAN single point with electric field gradients, 2 runs (12 atoms): 20 s (504 k-points) and 41 s (960 k-points) on 16 vCPUs (AMD EPYC).", "r²SCAN single point (12 atoms, 504 k-points): 34 s on 16 vCPUs (AMD EPYC).", "Together these used 25 vCPU-minutes."]}}